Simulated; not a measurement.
{"formula": "ScZrSnC", "space_group": "P6_3mc", "property": "Bader charges", "method": {"name": "r²SCAN, with Bader's analysis of the density", "program": "our DFT code", "known_error": "In our tests on over 100 crystals, our DFT code's and VASP's mean charges of an element differed by 0.01 e in the median, and by about 0.3 e at most, in perchlorates, where our DFT code's match a calculation with all the electrons."}, "notes": ["A Bader charge is not an oxidation state: in a salt it's usually smaller, and in an alloy it also counts how the atoms share the space.", "Our own script averages the atoms' charges, and gives any maximum of the density on a bond between two like atoms of a non-metal or metalloid to those atoms.", "Electrons between the atoms, as in an electride, count as an atom's unless the density has a maximum there.", "The values leave out spin–orbit coupling.", "The remaining notes are on the crystal's structure and ground state.", "r²SCAN puts grey tin, the reference for Sn, about 0.1 eV per atom too far below white tin, the metal (against the real difference in Mehl et al., arXiv:2010.07168). So a metal's formation energy can be about 0.1 eV too high for each Sn atom, as our fit to measured intermetallics also finds, with a wide scatter. That changes its energy above the hull only where elemental Sn is a competing phase."], "values": {"mean_charges_e": {"Sc": 1.6, "Zr": 1.65, "Sn": -1.03, "C": -2.23}, "mean_basin_volumes_Å3": {"Sc": 11.0, "Zr": 14.1, "Sn": 30.9, "C": 16.5}}, "structure": {"cell": {"a": 3.375, "c": 14.7}, "sites": [["Sc", "2b", "1/3", "2/3", 0], ["Zr", "2b", "1/3", "2/3", 0.333], ["Sn", "2b", "1/3", "2/3", 0.6677], ["C", "2a", 0, 0, 0.4158]], "relaxed_in": "r²SCAN", "starting_structure": "a calculated one from the Open Quantum Materials Database"}, "ground_state": {"method": "r²SCAN", "program": "our DFT code", "energy_above_hull_meV_per_atom": 7, "magnetic_order": "none"}, "run_times": {"this_property": ["Our DFT code, r²SCAN single point with Bader charges (8 atoms, 900 k-points): 26 s on 4 vCPUs (AMD EPYC)."]}}